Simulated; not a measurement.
{"material": "amorphous Ge₃₀Se₅₀Te₂₀", "nominal_atomic_percent": {"Ge": 30.0, "Se": 50.0, "Te": 20.0}, "how_its_cells_were_made": "A learned potential (a NEP) cooled 6 melts of about 100 atoms (starting temperature 1200 K) at 0.7 K/ps, under 0.3 GPa, and another, PET-MAD, annealed them. VASP, in r²SCAN+rVV10 without spin, then relaxed each glass's atoms and volume at 0 K. The melts were cooled under a load, which was chosen to bring six trial glasses near their measured densities. So fast a quench leaves more disorder than a real glass has, and the composition may really crystallise or unmix.", "cell": "Number 5 of 6. One cell's values scatter about the glass's.", "atoms_in_the_cell": {"Ge": 30, "Se": 50, "Te": 20}, "structure": {"method": "A learned potential's quench, last relaxed in r²SCAN+rVV10 by our DFT code.", "cubic_cell_side_angstrom": 14.585, "positions_angstrom": {"Ge": [[2.39, 7.43, 12.3], [12.47, 10.2, 2.64], [12.37, 14.26, 14.38], [4.01, 4.57, 6.37], [6.15, 5.08, 3.14], [2.28, 12.1, 13.16], [9.86, 3.81, 3.11], [6.65, 10.79, 4.03], [11.61, 1.73, 11.5], [7.26, 11.78, 12.05], [7.2, 2.04, 1.54], [2.01, 4.71, 9.65], [12.43, 8.52, 6.66], [3.98, 1.94, 8.73], [3.29, 9.03, 0.23], [6.05, 0.15, 10.35], [9.54, 8.39, 1.25], [9.75, 11.66, 14.05], [9.22, 10.14, 6.39], [8.7, 6.58, 10.83], [0.28, 9.01, 4.8], [12.77, 6.24, 0.96], [13.27, 1.98, 2.56], [8.33, 9.42, 9.78], [1.49, 2.15, 5.37], [9.02, 1.82, 9.8], [11.91, 0.97, 5.68], [14.18, 7.27, 9.93], [11.92, 5.34, 12.18], [2.37, 13.46, 10.46]], "Se": [[8.65, 5.77, 3.2], [6.32, 2.97, 14.13], [13.27, 3.38, 11.94], [10.74, 5.57, 14.21], [13.84, 6.96, 5.58], [12.47, 8.65, 9.04], [7.82, 3.55, 8.58], [6.56, 14.38, 1.15], [2.28, 14.46, 12.61], [9.42, 8.65, 11.75], [10.19, 13.7, 0.63], [5.45, 2.45, 10.55], [11.25, 9.92, 0.08], [6.03, 13.79, 12.45], [7.79, 7.34, 8.76], [9.34, 1.99, 12.18], [13.38, 7.19, 12.18], [6.67, 5.74, 11.75], [3.42, 11.44, 0.56], [1.07, 2.0, 2.73], [1.91, 4.59, 5.33], [1.69, 8.34, 10.22], [11.3, 1.75, 9.14], [3.98, 5.52, 8.56], [1.18, 8.09, 14.22], [12.43, 14.58, 3.56], [10.53, 5.18, 10.29], [5.68, 5.91, 5.45], [9.58, 12.2, 11.72], [6.39, 2.68, 3.65], [9.56, 2.28, 1.36], [6.96, 9.54, 6.06], [13.22, 10.54, 5.65], [14.44, 5.26, 8.76], [0.37, 9.54, 2.54], [14.56, 11.42, 13.28], [4.69, 2.26, 6.53], [7.98, 14.36, 9.06], [4.5, 10.3, 3.34], [11.55, 7.76, 2.63], [12.6, 14.2, 12.0], [3.15, 11.32, 11.09], [4.46, 8.49, 12.79], [8.68, 10.47, 2.75], [6.34, 10.65, 10.18], [1.73, 2.35, 9.19], [9.82, 10.83, 8.57], [10.25, 8.07, 5.89], [4.2, 14.08, 8.84], [12.84, 1.96, 0.25]], "Te": [[6.96, 5.45, 14.24], [11.06, 13.61, 7.15], [6.57, 13.36, 4.74], [13.59, 2.72, 6.43], [7.3, 10.91, 14.52], [4.14, 7.76, 2.34], [4.12, 0.28, 1.5], [0.15, 13.36, 9.1], [1.42, 13.13, 6.68], [9.61, 4.31, 6.98], [3.33, 11.16, 6.82], [14.14, 12.67, 0.85], [9.96, 12.17, 4.89], [12.42, 4.42, 3.21], [2.14, 8.72, 6.56], [2.57, 4.82, 12.27], [3.96, 13.87, 4.17], [3.68, 5.12, 0.88], [1.29, 3.81, 0.66], [9.47, 2.17, 5.23]]}}, "density": {"method": "The volume that VASP's r²SCAN+rVV10 gave after the learned potential's quench.", "known_error": "It was about 4% under the measured density in 32 chalcogenide glasses and films.", "g_per_cm3": 4.65}, "thermal_conductivity": {"method": "Calculated by the harmonic theory of Allen and Feldman, in r²SCAN+rVV10 without spin, by our plane-wave PAW DFT code. That relaxed the cell's atoms again at its volume, to 0.003 eV/Å, and found its force constants by perturbation theory, at 300 eV and Γ. They were interpolated to 4×4×4 wavevectors, with the long-ranged forces of the Born charges. A mode's diffusivity sums its couplings to the others by the heat flux, and we gave that sum's delta function a Gaussian's standard deviation of 0.36 meV, which is four spacings of the lower half of the modes. The modes have Bose–Einstein statistics, and the structure is frozen at every temperature. Anharmonicity, the long free paths of sound waves, any electrons' heat and a film's interfaces are left out.", "known_error": "It usually reads low, and it failed its check on changes. For about 35 chalcogenide glasses and films at room temperature, it gave a median of about 0.75 of the measured value, and 0.6 to 1.15 for eight in ten. Most bulk selenides read about 0.7, as did Ge₂Sb₂Te₅, the best-measured film, while one laboratory's films and two Te-rich glasses mostly read high. It followed the changes among bulk Ge–Ga–Se glasses, but among like tellurides it did worse than assuming none. Other temperatures are unchecked, and many such glasses soften or crystallise below 600 K.", "at_300_k_w_per_m_k": 0.152, "along_x_y_and_z_at_300_k_w_per_m_k": [0.14, 0.15, 0.166], "by_temperature_w_per_m_k": {"100 K": 0.137, "150 K": 0.146, "200 K": 0.149, "250 K": 0.151, "300 K": 0.152, "400 K": 0.153, "500 K": 0.154, "600 K": 0.154}}, "dielectric_response": {"method": "Perturbation theory in r²SCAN+rVV10 by our DFT code, on one shifted k-point, with the ions' part from the harmonic modes at Γ. One soft mode can dominate that part in a cell.", "known_error": "These weren't checked against measurements, and defect levels in a quenched cell's gap can inflate them. In 99 chalcogenide cells the electronic constant was a median 6% above that of a method in VASP, and the static one 9%. In this cell, the program warned that the k-points may be too few for this response.", "electronic_dielectric_constant": 9.19, "static_dielectric_constant": 16.1, "mean_born_charges_e": {"Ge": 2.48, "Se": -1.47, "Te": -0.05}}, "run_times": ["r²SCAN+rVV10 relaxation, perturbation theory with a field and Allen–Feldman sums in our DFT code (100 atoms): 1,136 s on 16 vCPUs (AMD EPYC)."]}